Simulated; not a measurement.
{"formula": "NaPO3NH3", "space_group": "P6_3", "property": "point defect", "of": {"defect": "O vacancy"}, "method": {"name": "HSE06 supercell at one k-point, with the atoms held where r²SCAN left them after a search in PBEsol, and corrected for its size", "program": "VASP 6.6.1, with our DFT code for the band gap and the permittivities, and pydefect 0.10.1 for the correction", "known_error": "Seven anion vacancies' levels were 0.5 eV from measured ones on average."}, "notes": ["Only the nearest neighbours are listed, so longer bonds may be left out.", "The remaining notes are on the crystal's structure and ground state.", "The gap in r²SCAN is typically 20 to 30% too narrow, by our tests."], "caution": "Some of these results are doubtful; see the notes after them.", "structure": {"cell": {"a": 5.743, "c": 5.995}, "sites": [["Na", "2a", 0, 0, 0], ["P", "2b", "1/3", "2/3", 0.1901], ["O", "6c", 0.1495, 0.3739, 0.2485], ["N", "2b", "1/3", "2/3", 0.8923], ["H", "6c", 0.1549, 0.6473, 0.8314]], "relaxed_in": "r²SCAN", "starting_structure": "a calculated one from the Materials Project"}, "values": {"host_band_gap_eV": 7.06, "stable_charges": [2, 0], "further_charges_may_be_stable": true, "transition_levels": [{"charges": "+2/0", "above_valence_band_eV": 2.32, "below_conduction_band_eV": 4.74}]}, "ground_state": {"method": "r²SCAN", "program": "our DFT code", "energy_above_hull_meV_per_atom": 0, "magnetic_order": "none"}, "notes_on_the_results": {"notes": ["Charges from +2 to 0 were calculated, in a supercell of 108 atoms whose images lie 9.9 Å apart. There, at one mean-value k-point, away from Γ, VASP relaxed about 15 defect structures with PBEsol, and then, with r²SCAN, the best at each charge that the defect held. A relaxation stops, often at its first step in the second functional, once it is predicted to gain under 4 meV more in the first or 8 meV in the second, and that gain is counted. One that runs out of steps may have up to 50 meV left. The size correction (after Kumagai and Oba) uses a static permittivity of 4.4 to 5.6 by axis.", "VASP then ran HSE06 on four of the defect's structures and on the perfect cell, with the atoms held. Those are the states that were stable in r²SCAN or might become so, and the hybrid hasn't tested any other charge. The valence-band top is the perfect cell's highest level, moved by r²SCAN's step from its k-point to the true top, and the gap of 7.1 eV is HSE06's by our DFT code.", "As the Fermi level rises through the gap, the defect's charge goes from +2 to 0. (+2/0) lies 2.32 eV above the valence-band top and 4.74 eV below the conduction-band bottom. It takes more than one electron at once, but there the charge +1 lies 0.06 eV higher, so near that a negative U isn't shown. No negative state was found to be stable in the gap.", "Counting from the valence-band top, the study from r²SCAN's energies, in the same gap, has (+2/+1) at 2.20 eV; (+1/0) at 2.32 eV.", "At a charge of +2, one O atom nearby moves 3.1 Å, into the empty site (so that the vacancy is then on that atom's site), and then has 1 P at 1.47 Å and 1 Na at 2.21 Å. At a charge of 0, one O atom nearby moves 2.5 Å, into the empty site (so that the vacancy is then on that atom's site), and then has 1 P at 1.55 Å, 1 H at 1.64 Å and 2 Na at 2.38 Å, while one other O atom moves 2.5 Å.", "At a charge of +1, HSE06 leaves a force of 0.8 eV/Å, net of any in the perfect cell, on an atom of a localised state that misses being stable by 0.06 eV, so that state might gain up to some tenths of an eV by relaxing.", "Where this defect's charge is +2, an atom has left its site, or a carrier lies some way off, so the defect has no clear centre. The size correction's point charge is then put at whichever of several places, among the defect's parts, makes the correction largest. One point charge describes so extended a defect only roughly, so that energy and its levels are less sure.", "No run was made at a negative charge, since the search stops where PBEsol shows no level of the defect's own for more electrons, so such a state isn't ruled out.", "HSE06 often makes so wide a gap too narrow, by a few tenths of an eV or, in the widest, by over 2 eV, so levels may lie further from one edge or both than is given, and one just inside the true gap may be missed.", "At +2 the search also started with the cation that has lost its O bonded to another anion nearby. Where that left a charge with several likely forms, r²SCAN relaxed each, and chose among them. At +2 the hybrid was also run on a form or spin that lay a little higher, and took the lower by its own energies. A lower form that none of the starts leads to isn't ruled out."]}, "run_times": {"this_property": ["Our DFT code, r²SCAN single point (18 atoms, 4×4×4 k-mesh): 7 s on 4 vCPUs (AMD EPYC).", "Our DFT code, HSE06 single point (18 atoms, 4×4×4 k-mesh): 22 s on 16 vCPUs (AMD EPYC).", "Our DFT code, r²SCAN single point with band energies (18 atoms, 5×5×5 k-mesh, bands at 4 k-points): 12 s on 4 vCPUs (AMD EPYC).", "Our DFT code, r²SCAN DFPT Γ-point phonons, permittivity and Born charges with their ground state (18 atoms, 4×4×4 k-mesh, further k-points of its own for the field's response): 21 s on 16 vCPUs (AMD EPYC).", "pydefect, finite-size charge corrections, 18 runs: 2 to 6 s each on 4 vCPUs (AMD EPYC), summing to 62 s.", "Its runs, timed or not, include those on the perfect crystal, and the semilocal search for the defect's structures."]}}